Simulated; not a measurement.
{"formula": "Hf3Pd2Zn3", "space_group": "P-62m", "property": "orbital make-up of the electronic states", "method": {"name": "r²SCAN, with Löwdin's projections of the states", "program": "our DFT code", "known_error": "In our tests on 61 crystals, our DFT code and VASP agreed within 0.05 eV on a centre and 1 point on a share nine times in ten, but another choice of orbitals often changes a share by 10 to 60% of itself, and typically moves a centre by 0.1 eV, or by 0.3 for an early metal's d and 0.7 for a metal's p."}, "notes": ["Our DFT code projects the states on free atoms' orbitals, made orthogonal by Löwdin's method, and our own script averages over energy, so counts and shares are approximate.", "A shell's centre is the mean energy of the middle 80% of its filled states, over all its element's atoms, and its marks are the means around their 10% and 90% points. Its count includes its share of the bonds, so a formally empty shell has one too.", "In our tests against measurement (in arXiv:1505.05245 and arXiv:2007.11150), r²SCAN put the d states of Zn and Cd 1.6 to 3.2 eV too high.", "Energies are from the Fermi level, and states are counted down to −12 eV, or −17 for Hf 5d and Zn 3d. A shell may have gaps between its marks, so its centre is a mean and needn't be a level. Weight in a distant band can pull a mark far out, and the centre too.", "Densities of states are of both spins, and are converged to about 5%, except beside narrow peaks and in dips. Those at the Fermi level are averaged over about 0.1 eV, so beside a steep edge they take in its tail.", "The rest of the states lies in shells that aren't named, such as most elements' outer s, or in no orbital, as between the atoms. Most metals' empty p shells aren't projected on, so their neighbours' counts and shares take in part of that weight.", "These states are calculated without spin–orbit coupling, which would split Hf 5d."], "values": {"filled_shells": {"Hf 5d": {"electrons_per_atom": 3.2, "centre_eV": -2.48, "lower_mark_eV": -5.7, "upper_mark_eV": -0.3}, "Pd 4d": {"electrons_per_atom": 9.1, "centre_eV": -4.48, "lower_mark_eV": -5.5, "upper_mark_eV": -3.1}, "Zn 3d": {"electrons_per_atom": 9.9, "centre_eV": -7.31, "lower_mark_eV": -7.6, "upper_mark_eV": -7.0}}, "states_at_the_fermi_level_per_eV_per_atom": 0.71, "mean_states_per_eV_per_atom_in_ranges_from_the_fermi_level": {"−1.5 to 0 eV": 0.57, "−0.3 to 0 eV": 0.67, "0 to 0.3 eV": 0.66, "0 to 1.5 eV": 0.61}, "shares_at_the_fermi_level_percent": {"Hf 5d": 62, "Pd 4d": 7, "Zn 3d": 1, "the rest": 31}, "states_at_the_fermi_level_per_eV_per_atom_of_its_element": {"Hf 5d": 1.17, "Pd 4d": 0.19, "Zn 3d": 0.016}}, "structure": {"cell": {"a": 6.902, "c": 3.452}, "sites": [["Hf", "3f", 0.4035, 0, 0], ["Pd", "2d", "1/3", "2/3", 0.5], ["Zn", "3g", 0.7734, 0, 0.5]], "relaxed_in": "r²SCAN", "starting_structure": "a calculated one from the Alexandria database"}, "ground_state": {"method": "r²SCAN", "program": "our DFT code", "energy_above_hull_meV_per_atom": 107, "magnetic_order": "none"}, "notes_on_the_results": {"notes": ["Within 1.5 eV of the Fermi level the density of states, per eV and atom and averaged over about 0.1 eV, is highest (0.81) at +0.65 eV. It stays above half of that from −0.83 to +1.13 eV. Within 1.5 eV of the Fermi level it is lowest (0.35) at +1.20 eV."]}, "run_times": {"this_property": ["Our DFT code, r²SCAN single point with density of states (8 atoms, 360 k-points, 2,299-point k-mesh for the density of states): 3.0 min on 4 vCPUs (Intel Xeon)."]}}